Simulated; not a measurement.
{"formula": "Mg6Ga5Sn", "space_group": "Cmmm", "property": "electric field gradients and quadrupole couplings", "method": {"name": "r²SCAN", "program": "dft", "known_error": "In our tests on 74 crystals, 83 quadrupole couplings of various elements lay typically 10% from the measured ones, and within 25% four times in five, though small ones can be far off."}, "notes": ["The gradients are for atoms at rest. Vzz is the tensor's principal value of largest size. A coupling is the size of eQVzz/h, for the isotope's tabulated quadrupole moment Q (Stone, IAEA, INDC(NDS)-0833, 2021). A site's number counts its element's sites in the structure's order.", "Spin–orbit coupling is left out, which can move the gradients at and beside Sn. In our tests it moved some heavy elements' by next to nothing, and Bi's in Bi₂Se₃ by over half."], "caution": "Some of these results are doubtful; see the notes after them.", "values": {"sites": {"Mg1": {"Vzz_1e21_V_per_m2": 0.09, "asymmetry": 0.97, "isotope": "25Mg", "quadrupole_coupling_size_MHz": 0.44, "highest_NQR_line_MHz": 0.117}, "Mg2": {"Vzz_1e21_V_per_m2": 0.12, "asymmetry": 0.61, "isotope": "25Mg", "quadrupole_coupling_size_MHz": 0.6, "highest_NQR_line_MHz": 0.169}, "Ga1": {"Vzz_1e21_V_per_m2": -3.94, "asymmetry": 0.1, "Vzz_axis": "along c", "isotope": "69Ga", "quadrupole_coupling_size_MHz": 16.3, "highest_NQR_line_MHz": 8.16}, "Ga2": {"Vzz_1e21_V_per_m2": -3.64, "asymmetry": 0.03, "Vzz_axis": "along c", "isotope": "69Ga", "quadrupole_coupling_size_MHz": 15.1, "highest_NQR_line_MHz": 7.54}, "Ga3": {"Vzz_1e21_V_per_m2": -3.21, "asymmetry": 0.05, "Vzz_axis": "along c", "isotope": "69Ga", "quadrupole_coupling_size_MHz": 13.3, "highest_NQR_line_MHz": 6.63}, "Sn": {"Vzz_1e21_V_per_m2": -8.12, "asymmetry": 0.28}}}, "structure": {"cell": {"a": 4.345, "b": 13.055, "c": 8.168}, "sites": [["Mg", "4k", 0, 0, 0.238], ["Mg", "8n", 0, 0.3313, 0.2401], ["Ga", "2b", 0.5, 0, 0], ["Ga", "4i", 0, 0.1655, 0], ["Ga", "4j", 0, 0.174, 0.5], ["Sn", "2c", 0.5, 0, 0.5]], "relaxed_in": "r²SCAN", "starting_structure": "a calculated one from the Alexandria database"}, "ground_state": {"method": "r²SCAN", "program": "dft", "energy_above_hull_meV_per_atom": 74, "magnetic_order": "none"}, "notes_on_the_results": {"notes": ["At Ga1, a coarser mesh of k-points changes the gradient by 7%.", "At Ga2, a coarser mesh of k-points changes the gradient by 6%.", "At Ga3, a coarser mesh of k-points changes the gradient by 8%.", "By Löwdin's projections, Ga1's p orbital along the axis of Vzz holds 1.16 electrons, and the two across it 0.85 each on average; Ga2's p orbital along the axis of Vzz holds 1.15 electrons, and the two across it 0.86 each on average; Ga3's p orbital along the axis of Vzz holds 1.11 electrons, and the two across it 0.81 each on average. These counts move charge from anions to cations, so they compare only between sites with like neighbours, and to about 0.03 electron. In our tests such counts followed large changes of a gradient, but not always those of about 10%.", "At Mg1, Mg2 and Sn, a coarser mesh of k-points may change the gradient by up to a quarter, or by 0.04 × 10²¹ V/m² where it is small.", "Where the asymmetry is near 1, Vzz's sign and axis say little.", "The remaining notes are on the crystal's structure and ground state.", "The crystal's relaxation began in space group C2/m with 12 atoms in the primitive cell, and ended within 0.03 Å of the higher symmetry of space group Cmmm."]}, "run_times": {"this_property": ["r²SCAN single point with electric field gradients, 2 runs (12 atoms): 18 s (384 k-points) and 28 s (864 k-points) on 16 vCPUs.", "r²SCAN single point (12 atoms, 384 k-points): 18 s on 16 vCPUs (AMD EPYC).", "Together these used 17 vCPU-minutes."]}}